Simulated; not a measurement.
{"formula": "PaBr5", "space_group": "P2_1/c", "property": "orbital make-up of the electronic states", "method": {"name": "r²SCAN+rVV10, with Löwdin's projections of the states", "program": "our DFT code", "known_error": "In our tests on 61 crystals, our DFT code and VASP agreed within 0.05 eV on a centre and 1 point on a share nine times in ten, but another choice of orbitals often changes a share by 10 to 60% of itself, and typically moves a centre by 0.1 eV, or by 0.3 for an early metal's d and 0.7 for a metal's p."}, "notes": ["Our DFT code projects the states on free atoms' orbitals, made orthogonal by Löwdin's method, and our own script averages over energy, so counts and shares are approximate.", "A shell's centre is the mean energy of the middle 80% of its filled states, over all its element's atoms, and its marks are the means around their 10% and 90% points. Its count includes its share of the bonds, so a formally empty shell has one too.", "Energies are from the valence-band top, and states are counted down to −12 eV, or −17 for Pa 6d and Br 4p. A shell may have gaps between its marks, so its centre is a mean and needn't be a level. Weight in a distant band can pull a mark far out, and the centre too.", "In reality the 5f states of Pa are much changed by spin–orbit coupling and by correlation, which are left out, so their figures are only a rough guide.", "The shares of the highest filled and the lowest empty state are means over any states that are degenerate with them. Those within 0.3 eV can differ, since a flatter band nearby can outweigh that state.", "The rest of the states lies in shells that aren't named, such as most elements' outer s, or in no orbital, as between the atoms. Most metals' empty p shells aren't projected on, so their neighbours' counts and shares take in part of that weight.", "The d shell of Pa is wide enough to take in part of the neighbours' states, so its weight in the filled states can be too high.", "These states are calculated without spin–orbit coupling, which would split Br 4p.", "The remaining notes are on the crystal's structure and ground state.", "Few compounds of Pa have been made, so a missing competing phase is likelier than usual.", "Where empty 5f levels set the gap, that in r²SCAN+rVV10 can be far narrower than a hybrid functional's, and we haven't tested it against measurement.", "With spin–orbit coupling a gap in r²SCAN+rVV10 is usually too narrow, so it needn't be nearer the real one than the gap without."], "values": {"filled_shells": {"Pa 6d": {"electrons_per_atom": 2.6, "centre_eV": null, "lower_mark_eV": null, "upper_mark_eV": -1.1}, "Pa 5f": {"electrons_per_atom": 1.6, "centre_eV": -0.98, "lower_mark_eV": -1.8, "upper_mark_eV": -0.4}, "Br 4p": {"electrons_per_atom": 5.1, "centre_eV": -1.33, "lower_mark_eV": -2.7, "upper_mark_eV": -0.3}}, "shares_within_0.3_eV_of_the_valence_band_top_percent": {"Br 4p": 96, "Pa 5f": 3, "Pa 6d": 1, "the rest": 1}, "shares_within_0.3_eV_of_the_conduction_band_bottom_percent": {"Pa 5f": 94, "Br 4p": 4, "Pa 6d": 1, "the rest": 1}, "shares_of_the_highest_filled_state_percent": {"Br 4p": 97, "Pa 5f": 2, "the rest": 1}, "shares_of_the_lowest_empty_state_percent": {"Pa 5f": 91, "Pa 6d": 4, "Br 4p": 3, "the rest": 2}}, "structure": {"cell": {"a": 8.52, "b": 11.209, "c": 12.146, "beta": 133.34}, "sites": [["Pa", "4e", 0.2208, 0.1387, 0.1667], ["Br", "4e", 0, 0.6265, 0.2529], ["Br", "4e", 0.186, 0.6178, 0.6427], ["Br", "4e", 0.1933, 0.1262, 0.6457], ["Br", "4e", 0.4092, 0.1251, 0.0616], ["Br", "4e", 0.4035, 0.6252, 0.0502]], "relaxed_in": "r²SCAN+rVV10", "starting_structure": "a calculated one from the Materials Project"}, "ground_state": {"method": "r²SCAN+rVV10", "program": "our DFT code", "energy_above_hull_meV_per_atom": 0, "magnetic_order": "none"}, "notes_on_the_results": {"notes": ["Part of Pa 6d lies far down, among the s bands, which pull its lower mark down to −13.6 eV, and can pull its centre too, which comes out at −3.74 eV, so neither is given as a value."]}, "run_times": {"this_property": ["Our DFT code, r²SCAN+rVV10 single point with density of states (24 atoms, 3×3×3 k-mesh, 245-point k-mesh for the density of states): 91 s on 16 vCPUs (AMD EPYC)."]}}